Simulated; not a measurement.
{"formula": "Rb2KNpF6", "space_group": "P2_1/c", "property": "magnetic ordering temperature, exchange couplings and magnons", "method": {"name": "r²SCAN+U (U = 1 eV on Np) fit to collinear orders' energies, with a classical Monte Carlo", "program": "The DFT code and UppASD 6.0.2", "known_error": "Our tests had too few crystals with such spins to give its error."}, "notes": ["These values belong to the calculated collinear order, which may well not be the real one, and another order would have others.", "The couplings are from the energies of collinear orders, with the relaxed crystal held. 15 runs were made, in cells of up to 40 atoms. The k-meshes have 12 to 24 points.", "The remaining notes are on the crystal's structure and ground state.", "The ground state's moments on neptunium are the spins alone, without the orbital moments that spin–orbit coupling brings. The real moments on neptunium, and their order, may be quite different, or they may vanish.", "With spin–orbit coupling a gap in r²SCAN+U is usually too narrow, so it needn't be nearer the real one than the gap without.", "r²SCAN+U can choose the wrong magnetic order, or give one to a crystal that really has none."], "caution": "The crystal's structure or ground state is in some doubt; see the notes after the results.", "structure": {"cell": {"a": 6.567, "b": 6.85, "c": 11.398, "beta": 124.93}, "sites": [["Rb", "4e", 0.2356, 0.0537, 0.7534], ["K", "2a", 0, 0, 0], ["Np", "2d", 0.5, 0, 0.5], ["F", "4e", 0.1651, 0.1929, 0.442], ["F", "4e", 0.2601, 0.7212, 0.4421], ["F", "4e", 0.3752, 0.0513, 0.267]], "relaxed_in": "r²SCAN+U (U = 1 eV on Np)", "starting_structure": "a calculated one from the Alexandria database"}, "values": {"curie_temperature_K": null}, "ground_state": {"method": "r²SCAN+U", "program": "dft", "energy_above_hull_meV_per_atom": 48, "magnetic_order": "ferromagnetic", "kind_of_order_is_decided_in_this_method": false}, "notes_on_the_results": {"notes": ["Because of the f moments of Np, none of the figures below is given as a value.", "They are fitted to E = −Σ J e·e over pairs of unit vectors, so a positive J favours parallel spins. There are 5 couplings, out to 9.3 Å, which take in those of longer bonds. Of the couplings, 1 is too small to tell from none, and taken as none. The fit misses the energies by 0.00 meV per spin, where those energies span 0.04 meV per spin. The spins are Np 4.0 μB, by the orders' net moments. Spin–orbit coupling is left out, and the functional describes the f moments of Np badly, so what follows may be far from the truth.", "No coupling reaches 0.01 meV, so its spins are as good as free, and there are no values.", "The remaining notes are on the crystal's structure and ground state.", "The magnetic order is undecided, since the lowest states are too close to rank with confidence.", "The gap depends on the order: in r²SCAN+U and on the same k-points, another state, with opposed spins and no net moment, has a gap that is 0.06 eV wider."]}, "run_times": {"this_property": ["r²SCAN+U single point, 14 runs (spin-polarised): from 27 s (20 atoms, 24 k-points) to 97 s (40 atoms, 12 k-points) on 16 vCPUs, summing to 15 min.", "r²SCAN+U single point (20 atoms, 24 k-points, spin-polarised): 1.8 min on 4 vCPUs (Intel Xeon).", "Together these used 4.1 vCPU-hours."]}}